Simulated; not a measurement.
{"formula": "Ta2NbO7F", "space_group": "Cmmm", "property": "effective masses", "method": {"name": "r²SCAN without spin–orbit coupling or phonons, as the bare bands' conductivity masses, averaged over each edge's carriers at 300 K", "program": "The DFT code and BoltzTraP2 26.3.1", "known_error": "In our tests against HSE06 with spin–orbit coupling, r²SCAN's mean masses were 8% off for the electrons of 12 semiconductors and 13% off for the holes of nine, which were mostly too light."}, "notes": ["A carrier's mass is the harmonic mean over directions.", "The distance to the next band is the least at one k-point, among the states within 0.1 eV of the edge.", "Coordinates of k are in the reciprocal axes of the conventional cell.", "The remaining notes are on the crystal's structure and ground state.", "The gap in r²SCAN is typically 20 to 30% too narrow, by our tests."], "values": {"electron_mass_mₑ": 0.52, "electron_masses_by_direction_mₑ": {"along c": 0.26, "along b": 0.76, "along a": 1.6}, "electron_density_of_states_mass_mₑ": 0.69, "effective_density_of_conduction_states_at_300_K_per_cm3": 1.4e+19, "conduction_bottom_at": "zone-boundary point k = (0, 1, 0)", "distance_to_the_next_conduction_band_eV": 0.4, "hole_mass_mₑ": 2.2, "hole_masses_by_direction_mₑ": {"along c": 1.4, "along a": 2.1, "along b": 5.5}, "hole_density_of_states_mass_mₑ": 3.4, "effective_density_of_valence_states_at_300_K_per_cm3": 1.6e+20, "valence_top_at": "zone-boundary point k = (0, 1, 0.5)", "distance_to_the_next_valence_band_eV": 0.2}, "structure": {"cell": {"a": 6.445, "b": 10.713, "c": 3.842}, "sites": [["Ta", "4i", 0, 0.3019, 0], ["Nb", "2a", 0, 0, 0], ["O", "2d", 0, 0, 0.5], ["O", "4j", 0, 0.3147, 0.5], ["O", "8p", 0.1913, 0.1464, 0], ["F", "2b", 0.5, 0, 0]], "relaxed_in": "r²SCAN", "starting_structure": "a calculated one, made by putting other elements into a structure from the Materials Project or the Crystallography Open Database and relaxing it with the learned potential PET-OMat"}, "ground_state": {"method": "r²SCAN", "program": "dft", "energy_above_hull_meV_per_atom": 11, "magnetic_order": "none"}, "run_times": {"this_property": ["r²SCAN single point with band energies (11 atoms, 72 k-points, bands at 74 k-points): 11 s on 4 vCPUs (AMD EPYC).", "r²SCAN single point with band energies, 5 runs (11 atoms, 72 k-points): from 8 s (bands at 205 k-points) to 12 s (bands at 294 k-points) on 16 vCPUs (AMD EPYC), summing to 46 s.", "BoltzTraP2, band interpolation and Boltzmann transport (11 atoms, 5 bands, 784 irreducible k-points): 49 s on 4 vCPUs (AMD EPYC).", "Together these used 16 vCPU-minutes."]}}